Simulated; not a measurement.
{"formula": "GdTaSi", "space_group": "P4/nmm", "property": "relaxed structure and formation energy", "method": {"name": "r²SCAN", "program": "dft", "known_error": "On alloys and other crystals with few anions or none in our tests, it missed measured formation enthalpies by 0.05 eV per atom and volumes by 1.5% on average. Its competing phases and elements may have used any of our builds. Put on one zero, their energies agreed within 0.13 meV per atom in nine of ten, but about one magnetic run in fifty ended in another state."}, "notes": ["A learned potential took the relaxation's first steps, and DFT finished it. No distortion of lower symmetry was looked for, except any that an order of spins or orbitals brings, so the crystal may be unstable against one.", "The values with spin–orbit coupling rest on a further run, with no atom moved and the spins started along c. All the others leave it out.", "The hull is built from a list of measured and predicted phases of these elements, in the same method. Most of those were relaxed by a learned potential and then loosely by DFT, which in a few left the potential's cell as it was.", "In our tests the cohesive energies of 22 transition metals missed by 0.4 eV per atom on average, and a compound carries its elements' errors in proportion.", "The states at the Fermi level are averaged over about 0.1 eV.", "Our list of phases has no other structure of this formula, so none was compared.", "r²SCAN can choose the wrong magnetic order in a metal."], "values": {"formation_energy_eV_per_atom": -0.664, "energy_above_hull_meV_per_atom": 0, "cohesive_energy_eV_per_atom": 6.21, "band_gap_eV": 0.0, "states_at_fermi_level_per_eV_per_atom": 0.25, "unenhanced_sommerfeld_coefficient_mJ_per_K2_per_mol_of_atoms": 0.58, "density_g_per_cm3": 9.64, "volume_Å3_per_atom": 21.02, "magnetic_order": "ferromagnetic", "kind_of_order_is_decided_in_this_method": true, "net_moment_μB_per_formula_unit": 7.71, "formation_energy_with_spin_orbit_eV_per_atom": -0.665, "band_gap_with_spin_orbit_eV": 0.0, "states_at_fermi_level_with_spin_orbit_per_eV_per_atom": 0.25, "dimensions_of_bonding": 3, "is_polar": false, "nearest_neighbours_Å": {"Ta–Si": 2.71, "Gd–Si": 2.99}, "neighbours": {"Gd": "5 Si (4 at 2.99 and 1 at 3.29 Å), 4 Ta at 3.45 Å and 4 Gd at 3.64 Å", "Ta": "4 Si at 2.71 Å, 4 Ta at 2.82 Å and 4 Gd at 3.45 Å", "Si": "4 Ta at 2.71 Å and 5 Gd (4 at 2.99 and 1 at 3.29 Å)"}, "shortest_distances_of_other_pairs_Å": {"Si–Si": 3.99}, "lowest_mixture_of_other_formulas": [{"formula": "Gd5Si3", "space_group": "I4/mcm", "share_of_atoms": 0.533, "formation_energy_eV_per_atom": -0.737, "structure_is_by_analogy": true}, {"formula": "Ta3Si", "space_group": "P4_2/n", "share_of_atoms": 0.267, "formation_energy_eV_per_atom": -0.482, "structure_is_from": "the Materials Project"}, {"formula": "Ta2Si", "space_group": "I4/mcm", "share_of_atoms": 0.2, "formation_energy_eV_per_atom": -0.611, "structure_is_from": "the Materials Project"}], "energy_above_that_mixture_meV_per_atom": -20}, "structure": {"origin_choice": 2, "cell": {"a": 3.985, "c": 7.942}, "sites": [["Gd", "2c", 0.25, 0.25, 0.3549], ["Ta", "2a", 0.75, 0.25, 0], ["Si", "2c", 0.25, 0.25, 0.7696]], "relaxed_in": "r²SCAN", "before_relaxation": {"source": "a calculated one from the Alexandria database", "space_group": "P4/nmm", "origin_choice": 2, "cell": {"a": 4.006, "c": 7.904}, "sites": [["Gd", "2c", 0.25, 0.25, 0.3533], ["Ta", "2a", 0.75, 0.25, 0], ["Si", "2c", 0.25, 0.25, 0.7672]]}}, "notes_on_the_results": {"notes": ["The formation energy is relative to ferromagnetic hcp Gd, bcc Ta and diamond Si.", "The Gd₅Si₃ in the mixture lies 9 meV per atom below a measured form, which is in space group P6_3/mcm (COD 1533596).", "The relaxed crystal is itself among the listed phases, one from Alexandria.", "Its electrons could fill whole bands, but these overlap the next by at least 1.65 eV."]}, "run_times": {"relaxation_and_ground_state": ["The learned potential PET-OMat, first guess at the structure, which DFT may not use (6 atoms): 9 s on 4 vCPUs (AMD EPYC).", "r²SCAN single point, 13 runs (spin-polarised): from 8 s (6 atoms, 64 k-points) to 36 s (12 atoms, 150 k-points, light settings) on 4 vCPUs, summing to 4.3 min.", "r²SCAN single point, 2 runs (12 atoms, spin-polarised): 19 s (192 k-points, light settings) and 38 s (350 k-points) on 16 vCPUs (Intel Xeon).", "r²SCAN single point (24 atoms, 108 k-points, spin-polarised, light settings): 3 s on one H100 GPU.", "r²SCAN relaxation (6 atoms, 294 k-points, spin-polarised, 5 steps): 26 s on 4 vCPUs (Intel Xeon 6975P-C).", "r²SCAN relaxation, 2 runs (12 atoms, spin-polarised, 5 steps): 38 s (392 k-points) and 44 s (150 k-points) on 16 vCPUs (Intel Xeon).", "r²SCAN single point with band energies (6 atoms, 784 k-points, bands at 178 k-points, spin-polarised): 37 s on 4 vCPUs (Intel Xeon 6975P-C).", "r²SCAN single point with density of states (6 atoms, 144 k-points, 1,152-point k-mesh for the density of states, spin-polarised): 25 s on 4 vCPUs (Intel Xeon 6975P-C).", "r²SCAN+SOC single point with density of states (6 atoms, 144 k-points, 1,152-point k-mesh for the density of states): 51 s on 4 vCPUs (Intel Xeon 6975P-C).", "Together these used 64 vCPU-minutes and 3 s of an H100."]}}